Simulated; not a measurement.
{"property": "adsorption energy", "adsorbate": "SF6", "adsorbate_name": "sulfur hexafluoride", "adsorbate_formula": "F6S", "surface": "θ-TaN(0001), with a full layer of NH in the places of the next N", "series": ["Adsorption of fluorinating gases on θ-TaN(0001), with a full layer of NH in the places of the next N, changing the gas", "Adsorption of the compounds MF6 on θ-TaN(0001), with a full layer of NH in the places of the next N, changing the central atom M", "Adsorption of SF6 on NHx-ended nitrides, changing the nitride"], "definition": "The energy of the slab with one adsorbate, less those of the relaxed clean slab and the free adsorbate, so that a negative one means binding. It has no zero-point, thermal or spin–orbit term.", "method": "Plane-wave PAW DFT, with a dipole correction and Gaussian smearing of 0.2 eV, extrapolated to none. r²SCAN+rVV10 relaxed the slabs at a cutoff of 570 eV with a shifted 2×2 mesh, and their energies are single points with a shifted 3×3 mesh. rev-vdW-DF2 and vdW-DF2 each relaxed the lowest structure and its references again, with no search of its own (so a looser form may be lower in it) and with the slab scaled to its own lattice, at 510 eV (570 for vdW-DF2). The free adsorbate is in a box, at Γ with 0.01 eV of smearing. The DFT code's cutoffs are the middle of a smooth edge, and its single points have its search for lower electronic states. The slab's runs have no spin.", "slab": "The slab was cut from the bulk crystal, with 7 atomic layers, and Ta outermost on both sides. The lowest 3 are held at the bulk's places. Its cell has 48 Ta, 48 N and 12 H, and one adsorbate on one side, which is 1.12 per nm².", "search": "The learned potential PET-MAD with D3 and another learned potential proposed poses from 240 starts and 48 further moves. DFT took a few steps in 12 trials, and went on to relax 6. The search was for the whole molecule, and didn't look for its reactions, whose products may lie much lower. Starts were put in contact, so a barrier may lie between the gas and a structure here.", "known_errors": "This sort of face wasn't checked against measurements. On others r²SCAN+rVV10 mostly bound small adsorbates too strongly, with mean errors of 23% for atoms, radicals and CO on bare metals, 31% for other molecules there and 41% on bare conducting compounds. Against the RPA on its own structures, on Cu, Ru, Mo and TiN, r²SCAN+rVV10 bound molecules more strongly by 0.42 eV on average (44%, in 38 cases), and atoms and radicals by 0.45 eV (12%, in 17). rev-vdW-DF2 did so by 21% and 13%. In 70 random cases, two searches that were at least as thorough as this one differed by over 0.05 eV in five (by up to 1.2 eV, or about 50%), and in a sixth only one of them found a minimum with the molecule whole. So a lower structure is missed in a few per cent or more. In 25 cases, 1.3 to 2 times the area moved the energy by 0.02 eV on average (1%), and 0.19 at most. On ten metallic faces two more held layers moved CO's and O's energies by 0.06 eV on average (2%), and by 0.13 at most.", "notes": ["θ-TaN has the structure of WC, and isn't the usual hexagonal phase, ε. Barrier films are mostly cubic or amorphous. The full, ordered layer is an idealised ending."], "adsorption_energy_eV": {"r²SCAN+rVV10": -0.26, "rev-vdW-DF2": -0.32, "vdW-DF2": null}, "why_null": {"vdW-DF2": "It didn't keep this form in that functional. It is split into F4S (with no bond to the surface), F (with no bond to the surface) and HF (with H from the slab, with no bond to the surface). Within the adsorbate 2 S–F bonds opened. Within the slab 1 N–H bond opened."}, "agreement": "The 2 functionals agree on the sign. They span 0.06 eV, or 23% of r²SCAN+rVV10's value.", "lower_product_from_another_start": {"about": "So in r²SCAN+rVV10 the whole adsorbate is at best metastable. The barrier to this wasn't calculated and may be high, and other products may lie lower.", "binding": "It is split into F4S (bonded to the surface's Ta) and 2 × F (bonded to the surface's Ta). Within the adsorbate 2 S–F bonds opened. Within the slab 3 Ta–N bonds opened.", "energy_from_the_same_zero_eV": {"r²SCAN+rVV10": -3.26, "rev-vdW-DF2": null, "vdW-DF2": null}, "why_null": {"rev-vdW-DF2": "It didn't keep this form in that functional. It is split into F2S (with no bond to the surface), 3 × F (bonded to the surface's Ta) and HF (with H from the slab, with no bond to the surface). Within the adsorbate 4 S–F bonds opened. Within the slab 3 Ta–N and 1 N–H bonds opened.", "vdW-DF2": "It didn't keep this form in that functional. It is split into F2S (with no bond to the surface), 3 × F (bonded to the surface's Ta) and HF (with H from the slab, with no bond to the surface). Within the adsorbate 4 S–F bonds opened. Within the slab 3 Ta–N and 1 N–H bonds opened."}}, "in_r²SCAN+rVV10": {"geometry": {"about": "A bond here is a distance within 0.4 Å of the sum of two covalent radii, or 0.3 Å with H.", "binding": "No atom of it is within bonding distance of the surface, and it has no ordinary hydrogen bond.", "pair_that_comes_nearest_to_a_bond_ang": {"adsorbate F to surface H": 2.52}, "height_of_its_lowest_F_over_the_outermost_N_ang": 3.01, "its_most_changed_bonds_free_and_adsorbed_ang": {"S–F": [[1.574, 1.577], [1.574, 1.577], [1.574, 1.577], [1.574, 1.575]]}, "largest_move_in_the_slab_but_for_H_ang": {"N": 0.01}, "shortest_distance_to_its_periodic_images_ang": 7.78}, "parts_of_the_energy_eV": {"straining_the_slab": 0.0, "straining_the_adsorbate": 0.0, "joining_the_two_in_those_shapes": -0.26}, "rVV10's_term_within_the_whole_eV": -0.21, "bader_charges_e": {"net_on_the_adsorbate's_atoms": -0.03}, "dipole_of_the_free_adsorbate_debye": 0.0, "work_function_clean_and_covered_eV": [2.97, 2.99], "structure": {"about": "In Å, from the slab's nearest atom, with z along the outward normal.", "cell_ang": [[10.15, 0.0, 0.0], [-5.075, 8.79, 0.0], [0.0, 0.0, 32.0]], "adsorbate": ["S 0.85 1.47 2.91", "F 2.14 1.47 3.82", "F 0.21 2.58 3.82", "F 0.21 0.35 3.82", "F 1.50 2.59 2.01", "F 1.50 0.36 2.00", "F -0.43 1.47 2.00"], "nearest_atoms_of_the_slab": ["H 0.00 0.00 0.00", "H 2.57 1.48 0.00", "H 0.00 2.96 0.00", "H 2.55 -1.45 0.01", "H -2.53 1.48 0.01", "H 2.55 4.41 0.01", "N 0.01 0.01 -1.01", "N 2.55 1.48 -1.01", "N 0.01 2.94 -1.01", "N 2.54 -1.45 -1.01", "N -2.53 1.48 -1.01", "N 2.54 4.41 -1.01"]}}, "as_the_other_functionals_relaxed_it": {"rev-vdW-DF2": {"lattice_longer_by_percent": 0.3, "distance_from_its_F_to_H_ang": 2.36}}, "orbital_levels_from_the_vacuum_eV": {"about": "An empty level within 1.2 eV of the vacuum is left out.", "r²SCAN+rVV10": {"free_adsorbate": {"highest_filled": -10.69, "lowest_empty": -2.46}}}, "runs_below": "They are those on the slab with its adsorbate, and any that ran out of memory. The references' had like inputs, and are left out with their warnings. The first steps were stopped after six on purpose, which the DFT code can call a failure.", "run_times": ["relaxations with a learned potential, and not DFT (115 atoms): 29 s on one shared H100.", "search for poses with the learned potential PET-MAD-S 1.6.0 and D3 (115 atoms): 1,100 s on 16 vCPUs (AMD EPYC).", "r²SCAN+rVV10 first steps from several poses in the DFT code, 4 runs (115 atoms): 746 to 2,198 s each on 8 vCPUs (AMD EPYC, Intel Xeon).", "r²SCAN+rVV10 relaxation, 6 runs (115 atoms): 225 to 1,394 s each on 8 vCPUs (AMD EPYC, Intel Xeon).", "run in the DFT code that needed more memory, 2 runs: 1,094 to 1,282 s each on 8 vCPUs (AMD EPYC).", "r²SCAN+rVV10 single point (115 atoms): 1,230 s on 16 vCPUs (Intel Xeon).", "r²SCAN+rVV10 single point, 2 runs (115 atoms): 1,856 to 1,934 s each on 8 vCPUs (Intel Xeon).", "rev-vdW-DF2 relaxation, 2 runs (115 atoms): 546 to 2,494 s each on 8 vCPUs (Intel Xeon).", "rev-vdW-DF2 single point, 2 runs (115 atoms): 246 to 439 s each on 8 vCPUs (AMD EPYC, Intel Xeon).", "vdW-DF2 relaxation, 2 runs (115 atoms): 2,781 to 3,063 s each on 8 vCPUs (AMD EPYC, Intel Xeon).", "vdW-DF2 single point, 2 runs (115 atoms): 190 to 274 s each on 8 vCPUs (AMD EPYC)."]}